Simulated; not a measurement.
{"material": "amorphous SiO₂/largely crystalline HfO₂ with an oxide layer of 75% Ca and 25% Mg", "family": "dipole layers between amorphous silica and largely crystalline hafnia", "design": {"dopant": "Ca", "codopant": "Mg", "share": 25}, "added_cations_1e14_per_cm2": {"Ca": 5.44, "Mg": 1.81}, "method": "Learned potentials made this structure. NEP89 quenched the two films, and PET-MAD relaxed them, and then, with every mass set to 25 u, melted the middle of the stack at 5000 K, held it at 3200 K for 4.5 ps, cooled it to 1400 K in 9 ps and then to 100 K, and relaxed it. r²SCAN at 500 eV (PAW, Γ point, dipole correction) then relaxed it for up to 12 steps, towards 0.12 eV/Å. Atoms tagged 0 stayed where the potentials put them, and those tagged 2 moved as one body. The undoped stacks' and crystalline oxides' values were calculated beforehand in the DFT code, with the same PAW files. A threshold shift is the vacuum step of a blank, which is the same stack with a layer of HfO₂, less this stack's.", "check_against_measurements": "This method missed its check: for six elements, differences between mean shifts were 0.32 V off, where 0.25 was allowed and predicting no change gives 0.44. That supports a large change's direction, and not its size. The other quantities are unchecked. No measured shift was compared for Ca.", "limits": "There is no silicon channel, gate metal or fixed charge, and the layer was put at the interface by hand. The potentials have no explicit long-range electrostatics. PET-MAD's energies favour large dipoles more than r²SCAN's do, so it probably exaggerates differences between layers. The slab's free faces can set its gap. The melt's height is fixed by an assumed volume for each oxide, which the added thickness mostly repeats.", "note": "This is one small glass. Its step scatters from glass to glass by 0.6 to 1.2 V, depending on the layer, so only the mean of many is a prediction. A state's shares are as the DFT code divides it among the atoms, and another division would give other shares.", "zero_of_the_shifts": "The blank only adds HfO₂ to HfO₂, which should shift nothing, yet its vacuum step lies 0.26 ± 0.05 V from that of the stack with no layer, for an unknown cause. So the zero of these shifts is unsure by about that much, and those from the blank were mostly more negative than the measured ones.", "threshold_shift_of_all_cells_V": {"mean": -0.756, "standard_error": 0.079, "cells": 127, "mean_from_the_stack_with_no_layer": -0.495}, "r2SCAN": {"vacuum_step_hafnia_less_silica_eV": -0.72, "slab_gap_eV": 3.987, "highest_filled_state_shares": {"O": 0.94, "Si": 0.0, "Hf": 0.06, "Ca": 0.0, "Mg": 0.0}, "lowest_empty_state_shares": {"O": 0.4, "Si": 0.0, "Hf": 0.58, "Ca": 0.02, "Mg": 0.0}, "threshold_shift_V": -0.047, "largest_force_left_eV_per_angstrom": 0.082, "dopants": {"Ca": {"effective_coordination_number": 4.45, "oxygen_bond_angstrom": 2.295, "share_of_its_oxygens_on_Si": 0.52, "share_of_its_oxygens_on_Hf": 0.52}, "Mg": {"effective_coordination_number": 4.1, "oxygen_bond_angstrom": 2.005, "share_of_its_oxygens_on_Si": 0.44, "share_of_its_oxygens_on_Hf": 0.56}}, "Si_O_Si_bridges": 43, "oxygens_on_one_Si": 10, "O_O_bonds": 0}, "structure_from_the_learned_potentials": {"cell_angstrom": [10.5, 10.5, 29.0], "elements": "O Si Si O O Si Si O O Si O O O O O O Si Si O O O O O Si O O O O O Si O O Si Si Si O O O O O Si O Si O O Si O Si O O O O O O Si Si Si O Si O Si O O O O O Si Si Si O O O O O Hf O O O O O Hf O Hf O Hf O O O O Hf O O O O O Hf O Hf Hf O Hf O O Hf Hf O O O O Hf O O Hf O O Hf Hf O Hf Hf O Hf Hf O O O Hf O O O O Hf O Hf O O Hf Hf O O O O O O Ca O O O O O Mg O Ca Ca O O Ca Ca Ca Mg", "tags": "1000100101101101111100110000111110100111001011001001100111001011001001112222122121212212112222211222212112121122122112121111112121122112221111111111111111111111", "positions_angstrom": [[0.936, 4.264, 10.609], [0.858, 0.258, 6.813], [0.683, 7.931, 6.465], [0.767, 7.976, 8.095], [3.053, 1.263, 13.427], [5.648, 7.048, 6.72], [1.409, 3.101, 6.878], [6.537, 5.789, 11.818], [6.904, 7.275, 5.668], [3.55, 0.373, 14.788], [0.174, 9.323, 12.769], [8.52, 2.298, 8.341], [4.624, 0.444, 11.414], [4.79, 2.898, 12.336], [2.857, 6.079, 8.185], [1.728, 3.335, 15.766], [2.853, 5.887, 13.881], [3.77, 1.75, 11.984], [9.038, 5.114, 11.883], [1.804, 8.873, 10.521], [10.346, 3.455, 6.62], [1.143, 9.414, 5.931], [5.166, 0.13, 14.897], [7.217, 8.692, 12.533], [4.306, 6.373, 6.064], [8.108, 4.556, 7.119], [7.948, 8.412, 7.752], [8.141, 2.042, 5.867], [7.15, 10.287, 11.965], [7.656, 2.6, 9.685], [8.565, 4.42, 19.287], [4.174, 6.171, 12.847], [5.2, 6.746, 11.725], [8.178, 8.204, 6.131], [6.073, 0.162, 10.753], [1.36, 10.481, 8.336], [1.685, 6.778, 5.937], [2.516, 2.115, 10.977], [6.186, 9.438, 9.713], [0.245, 6.923, 11.663], [8.206, 0.493, 6.421], [6.148, 6.028, 7.868], [8.875, 3.549, 12.362], [6.993, 0.261, 7.516], [2.406, 6.332, 10.75], [0.4, 8.55, 11.406], [1.627, 2.932, 8.465], [8.802, 3.104, 6.944], [10.021, 9.167, 10.112], [5.395, 8.51, 7.449], [6.852, 3.969, 9.37], [8.617, 2.67, 10.972], [4.76, 6.613, 10.17], [9.749, 0.4, 6.935], [2.838, 5.842, 6.591], [2.131, 3.33, 9.953], [8.035, 6.172, 11.182], [8.166, 7.737, 11.606], [6.639, 9.308, 8.184], [1.596, 1.596, 6.245], [1.196, 5.61, 11.514], [2.412, 4.269, 6.305], [5.667, 8.209, 12.229], [6.548, 1.485, 10.002], [9.667, 7.594, 5.942], [8.064, 9.692, 5.426], [3.442, 5.812, 9.658], [0.899, 9.18, 9.186], [7.376, 5.182, 8.436], [8.18, 6.074, 9.556], [10.193, 2.883, 12.988], [3.51, 4.195, 9.799], [4.586, 6.556, 21.762], [4.256, 8.305, 23.573], [3.108, 10.056, 23.147], [7.065, 4.806, 23.527], [5.749, 4.741, 19.916], [9.51, 8.309, 23.57], [7.108, 10.059, 21.568], [6.242, 8.321, 16.786], [0.444, 1.306, 22.041], [3.135, 7.798, 19.407], [5.701, 4.805, 22.049], [4.438, 9.983, 18.204], [3.111, 3.055, 23.145], [1.813, 4.811, 23.523], [1.762, 3.047, 18.414], [7.114, 6.55, 21.566], [4.352, 6.07, 17.378], [6.387, 9.323, 18.415], [4.584, 3.056, 21.754], [4.582, 10.058, 21.763], [9.835, 6.559, 21.758], [1.812, 1.306, 23.513], [9.509, 4.811, 23.574], [9.973, 10.124, 19.074], [1.522, 6.025, 17.469], [8.364, 6.556, 23.15], [5.699, 1.308, 22.052], [9.507, 1.302, 23.569], [8.362, 3.057, 23.156], [0.258, 1.302, 19.974], [1.858, 3.06, 21.561], [1.186, 1.549, 16.757], [7.035, 3.1, 19.339], [7.114, 3.056, 21.569], [4.213, 3.236, 17.814], [9.834, 3.06, 21.765], [8.331, 8.959, 19.0], [8.4, 1.644, 16.782], [9.828, 10.056, 21.752], [7.068, 8.306, 23.519], [10.221, 3.152, 19.172], [1.858, 10.053, 21.56], [1.863, 6.555, 21.561], [3.564, 2.982, 19.72], [4.657, 6.351, 19.261], [4.253, 1.31, 23.573], [2.899, 9.897, 19.414], [3.111, 6.555, 23.148], [3.226, 1.219, 16.165], [5.189, 1.795, 16.764], [1.542, 6.514, 19.365], [8.045, 0.926, 14.954], [0.403, 4.954, 19.979], [1.487, 10.263, 18.099], [0.449, 4.81, 22.046], [5.427, 2.755, 15.175], [1.815, 8.308, 23.518], [8.509, 1.688, 19.044], [0.364, 8.243, 19.818], [8.362, 10.055, 23.149], [7.065, 1.31, 23.528], [2.792, 4.55, 16.94], [5.816, 7.961, 19.844], [4.255, 4.802, 23.568], [0.448, 8.31, 22.042], [5.697, 8.307, 22.049], [0.668, 0.974, 14.94], [10.025, 2.81, 17.178], [3.092, 5.091, 19.623], [3.047, 1.2, 20.067], [9.761, 0.152, 17.17], [5.539, 1.817, 19.845], [4.028, 7.961, 16.176], [7.692, 8.755, 14.022], [3.599, 5.013, 15.005], [7.607, 3.431, 13.313], [2.86, 9.471, 14.94], [2.157, 7.124, 14.538], [1.342, 2.739, 13.981], [1.77, 5.016, 12.951], [6.38, 1.588, 13.557], [8.503, 6.677, 19.752], [6.756, 0.417, 17.174], [6.9, 2.963, 17.345], [0.818, 8.864, 14.851], [5.599, 4.436, 13.802], [9.572, 0.694, 13.338], [6.897, 9.724, 15.479]]}, "structure_after_r2SCAN": {"cell_angstrom": [10.5, 10.5, 29.0], "elements": "O Si Si O O Si Si O O Si O O O O O O Si Si O O O O O Si O O O O O Si O O Si Si Si O O O O O Si O Si O O Si O Si O O O O O O Si Si Si O Si O Si O O O O O Si Si Si O O O O O Hf O O O O O Hf O Hf O Hf O O O O Hf O O O O O Hf O Hf Hf O Hf O O Hf Hf O O O O Hf O O Hf O O Hf Hf O Hf Hf O Hf Hf O O O Hf O O O O Hf O Hf O O Hf Hf O O O O O O Ca O O O O O Mg O Ca Ca O O Ca Ca Ca Mg", "tags": "1000100101101101111100110000111110100111001011001001100111001011001001112222122121212212112222211222212112121122122112121111112121122112221111111111111111111111", "positions_angstrom": [[0.942, 4.281, 10.578], [0.858, 0.258, 6.813], [0.683, 7.931, 6.465], [0.767, 7.976, 8.095], [3.056, 1.28, 13.386], [5.648, 7.048, 6.72], [1.409, 3.101, 6.878], [6.552, 5.784, 11.784], [6.904, 7.275, 5.668], [3.532, 0.378, 14.736], [0.149, 9.318, 12.753], [8.52, 2.298, 8.341], [4.637, 0.447, 11.405], [4.798, 2.912, 12.29], [2.857, 6.079, 8.185], [1.71, 3.358, 15.718], [2.867, 5.875, 13.84], [3.777, 1.76, 11.955], [9.047, 5.116, 11.866], [1.799, 8.876, 10.521], [10.346, 3.455, 6.62], [1.143, 9.414, 5.931], [5.143, 0.1, 14.829], [7.224, 8.677, 12.513], [4.306, 6.373, 6.064], [8.108, 4.556, 7.119], [7.948, 8.412, 7.752], [8.141, 2.042, 5.867], [7.163, 10.271, 11.95], [7.658, 2.602, 9.685], [8.526, 4.451, 19.184], [4.19, 6.157, 12.814], [5.213, 6.734, 11.7], [8.178, 8.204, 6.131], [6.084, 0.156, 10.748], [1.36, 10.481, 8.336], [1.685, 6.778, 5.937], [2.524, 2.114, 10.946], [6.188, 9.434, 9.708], [0.244, 6.924, 11.632], [8.206, 0.493, 6.421], [6.148, 6.028, 7.868], [8.88, 3.556, 12.347], [6.993, 0.261, 7.516], [2.416, 6.345, 10.738], [0.39, 8.55, 11.394], [1.627, 2.932, 8.465], [8.802, 3.104, 6.944], [10.016, 9.169, 10.097], [5.395, 8.51, 7.449], [6.852, 3.969, 9.37], [8.626, 2.671, 10.963], [4.772, 6.614, 10.145], [9.749, 0.4, 6.935], [2.838, 5.842, 6.591], [2.137, 3.341, 9.943], [8.046, 6.173, 11.165], [8.183, 7.737, 11.584], [6.639, 9.308, 8.184], [1.596, 1.596, 6.245], [1.203, 5.618, 11.491], [2.412, 4.269, 6.305], [5.678, 8.2, 12.193], [6.56, 1.48, 10.001], [9.667, 7.594, 5.942], [8.064, 9.692, 5.426], [3.449, 5.815, 9.653], [0.899, 9.18, 9.186], [7.376, 5.182, 8.436], [8.197, 6.071, 9.538], [10.208, 2.902, 12.953], [3.518, 4.2, 9.79], [4.543, 6.58, 21.658], [4.213, 8.329, 23.469], [3.065, 10.08, 23.043], [7.022, 4.83, 23.423], [5.679, 4.748, 19.818], [9.466, 8.332, 23.466], [7.065, 10.083, 21.464], [6.219, 8.34, 16.739], [0.401, 1.33, 21.937], [3.098, 7.833, 19.321], [5.658, 4.829, 21.945], [4.426, 10.05, 18.131], [3.068, 3.079, 23.041], [1.77, 4.835, 23.419], [1.731, 3.077, 18.339], [7.071, 6.574, 21.462], [4.313, 6.11, 17.295], [6.372, 9.357, 18.35], [4.541, 3.08, 21.65], [4.539, 10.082, 21.659], [9.792, 6.583, 21.654], [1.768, 1.33, 23.409], [9.466, 4.835, 23.47], [9.954, 10.146, 18.995], [1.471, 6.07, 17.371], [8.321, 6.58, 23.046], [5.656, 1.332, 21.948], [9.464, 1.326, 23.465], [8.319, 3.081, 23.052], [0.227, 1.331, 19.87], [1.815, 3.084, 21.457], [1.167, 1.56, 16.702], [7.009, 3.131, 19.246], [7.071, 3.08, 21.465], [4.181, 3.258, 17.731], [9.791, 3.084, 21.661], [8.311, 8.987, 18.883], [8.381, 1.674, 16.707], [9.785, 10.08, 21.648], [7.024, 8.33, 23.415], [10.194, 3.189, 19.088], [1.815, 10.077, 21.456], [1.82, 6.579, 21.457], [3.538, 3.018, 19.64], [4.617, 6.385, 19.171], [4.21, 1.334, 23.469], [2.897, 9.939, 19.348], [3.068, 6.579, 23.044], [3.206, 1.228, 16.105], [5.163, 1.801, 16.726], [1.5, 6.554, 19.265], [8.038, 0.913, 14.885], [0.357, 4.997, 19.876], [1.479, 10.277, 18.04], [0.406, 4.834, 21.942], [5.4, 2.718, 15.109], [1.772, 8.332, 23.414], [8.474, 1.722, 18.962], [0.309, 8.258, 19.724], [8.319, 10.079, 23.045], [7.022, 1.334, 23.424], [2.752, 4.58, 16.896], [5.782, 7.989, 19.749], [4.212, 4.826, 23.464], [0.405, 8.333, 21.938], [5.654, 8.331, 21.945], [0.671, 0.994, 14.877], [10.001, 2.836, 17.098], [3.039, 5.127, 19.494], [3.012, 1.241, 20.005], [9.76, 0.188, 17.096], [5.508, 1.837, 19.733], [4.026, 8.001, 16.095], [7.671, 8.702, 14.009], [3.602, 4.994, 14.96], [7.611, 3.428, 13.292], [2.819, 9.488, 14.884], [2.17, 7.122, 14.472], [1.353, 2.753, 13.942], [1.782, 5.009, 12.916], [6.373, 1.579, 13.511], [8.476, 6.704, 19.642], [6.754, 0.441, 17.109], [6.878, 2.991, 17.251], [0.799, 8.833, 14.824], [5.613, 4.434, 13.801], [9.591, 0.718, 13.299], [6.891, 9.732, 15.432]]}, "run_times": ["melt and quench of 2 cells with the learned potential PET-MAD, 64 runs (160 atoms): 1,933 to 5,438 s each on 4 vCPUs (AMD EPYC, Intel Xeon).", "r²SCAN relaxation, 127 runs (160 atoms): 93 to 488 s each on 16 vCPUs (AMD EPYC, Intel Xeon).", "HSE06 single point, 4 runs (160 atoms): 426 to 916 s each on 16 vCPUs (AMD EPYC, Intel Xeon)."]}